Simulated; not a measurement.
{"formula": "Ni6B2As", "space_group": "Immm", "property": "plasma frequency and Fermi velocity", "method": {"name": "r²SCAN", "program": "The DFT code and BoltzTraP2 26.3.1", "known_error": "In our tests on 28 metals, its plasma frequencies missed the measured ones by 13% in the median and were mostly too high, most of all in the magnets Fe and FeSn, at 1.7 and 2.6 times the measured."}, "notes": ["BoltzTraP2 interpolated the bands from 1331 irreducible k-points. The sums over the Fermi surface are at 300 K, without spin–orbit coupling. The plasma frequency is Drude's, unscreened. All electrons are taken to have one mean free path λ, which isn't calculated. Correlations that make electrons heavier are left out."], "values": {"plasma_frequency_eV": 3.33, "rms_fermi_velocity_1e5_m_per_s": 2.84, "resistivity_times_mean_free_path_1e-16_ohm_m2": 13.7, "lowest_plasma_frequency_eV": 2.99, "highest_plasma_frequency_eV": 3.63, "resistivity_times_mean_free_path_along_best_axis_1e-16_ohm_m2": 11.6, "resistivity_times_mean_free_path_along_worst_axis_1e-16_ohm_m2": 17.2}, "structure": {"cell": {"a": 6.681, "b": 6.89, "c": 7.605}, "sites": [["Ni", "8l", 0, 0.2992, 0.239], ["Ni", "8m", 0.1869, 0, 0.172], ["Ni", "8n", 0.2956, 0.3131, 0], ["B", "4g", 0, 0.146, 0], ["B", "4i", 0, 0, 0.3797], ["As", "2b", 0, 0.5, 0.5], ["As", "2d", 0.5, 0, 0.5]], "relaxed_in": "r²SCAN", "starting_structure": "a calculated one from the Alexandria database"}, "ground_state": {"method": "r²SCAN", "program": "dft", "energy_above_hull_meV_per_atom": 82, "magnetic_order": "none"}, "notes_on_the_results": {"notes": ["The plasma frequency is 3.63 eV along b, 3.34 along c and 2.99 along a, with a root mean square of 3.33. On their own k-mesh, these sums have 0.51 states per eV and atom at the Fermi level.", "The resistivity times λ is 11.6 × 10⁻¹⁶ Ω m² along b, 13.2 along c and 17.2 along a, with a harmonic mean of 13.7."]}, "run_times": {"this_property": ["r²SCAN single point with band energies, 8 runs (18 atoms, 256 k-points): from 24 s (bands at 77 k-points) to 1.9 min (bands at 666 k-points) on 16 vCPUs, summing to 6.7 min.", "BoltzTraP2, band interpolation and Boltzmann transport, 4 runs (18 atoms): from 6 s (10 bands, 77 irreducible k-points) to 13 s (10 bands, 1,331 irreducible k-points) on 4 vCPUs (AMD EPYC), summing to 31 s.", "Together these used 1.8 vCPU-hours."]}}